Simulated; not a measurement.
{"material": "amorphous Zn₅₀In₃₁W₁₉ oxide", "nominal_atomic_percent": {"In": 12.23, "O": 60.55, "W": 7.5, "Zn": 19.72}, "how_its_cells_were_made": "The learned potential PET-MAD-S 1.6 cooled 6 melts of about 98 atoms (starting temperature 2800 to 3300 K) at 62 to 74 K/ps, with its pressure corrected to DFT's, to 45% of their starting temperature, and then to 300 K in a few ps. VASP, in r²SCAN+rVV10 without spin, then relaxed each glass's atoms and volume at 0 K. Springs kept the hot anions from pairing. So fast a quench leaves more disorder than a real glass has, and the composition may really crystallise or unmix.", "cell": "Number 4 of 6. One cell's values scatter about the glass's.", "atoms_in_the_cell": {"In": 12, "O": 62, "W": 8, "Zn": 20}, "structure": {"method": "A learned potential's quench, last relaxed in r²SCAN+rVV10 by our DFT code.", "cubic_cell_side_angstrom": 10.952, "positions_angstrom": {"In": [[1.2, 8.22, 8.35], [9.25, 9.77, 9.08], [10.7, 10.37, 3.3], [2.05, 5.62, 2.05], [7.79, 1.66, 7.17], [6.38, 5.36, 7.83], [7.58, 4.62, 4.75], [4.63, 2.57, 8.64], [10.21, 2.97, 1.33], [6.75, 8.08, 10.55], [2.35, 9.3, 2.0], [7.09, 8.19, 3.53]], "O": [[10.0, 6.58, 1.52], [4.41, 4.57, 8.19], [2.77, 6.17, 5.87], [0.11, 6.81, 9.82], [9.21, 0.02, 10.85], [2.59, 10.58, 0.21], [8.42, 9.63, 2.56], [5.2, 8.34, 6.83], [6.45, 9.83, 4.73], [0.76, 1.8, 0.3], [6.65, 7.26, 1.55], [7.4, 4.58, 0.85], [8.93, 3.6, 2.96], [9.56, 1.06, 2.28], [3.81, 2.33, 1.74], [0.82, 5.82, 3.83], [8.63, 5.14, 6.56], [10.1, 8.51, 7.6], [9.22, 0.3, 7.56], [8.26, 6.43, 3.73], [5.98, 6.49, 9.51], [0.22, 1.78, 8.63], [6.83, 1.21, 2.02], [5.21, 7.38, 3.86], [8.16, 4.94, 9.19], [1.06, 3.67, 2.26], [6.81, 10.07, 0.42], [6.3, 0.2, 6.87], [3.87, 1.82, 6.87], [10.57, 3.0, 5.51], [0.13, 6.39, 6.23], [4.35, 9.8, 2.31], [6.07, 4.32, 3.24], [5.65, 3.18, 10.51], [8.6, 2.47, 10.73], [10.72, 8.45, 4.41], [5.98, 5.32, 5.87], [4.6, 8.68, 10.3], [1.63, 8.65, 6.33], [1.68, 0.18, 3.0], [0.14, 9.43, 1.43], [2.78, 2.98, 9.86], [1.09, 4.23, 8.01], [7.26, 9.14, 8.5], [4.71, 1.52, 4.14], [2.48, 2.63, 4.49], [1.48, 0.66, 6.14], [0.28, 9.36, 9.9], [2.72, 9.89, 8.48], [10.9, 4.12, 10.55], [3.67, 10.39, 5.29], [9.81, 0.23, 4.97], [1.58, 7.44, 1.05], [7.58, 2.33, 5.2], [3.82, 5.57, 0.71], [8.93, 8.25, 10.71], [4.8, 0.63, 9.5], [2.41, 8.02, 3.76], [2.66, 6.88, 8.76], [6.78, 2.97, 8.32], [3.6, 5.16, 3.36], [8.0, 8.32, 5.97]], "W": [[1.49, 7.3, 5.2], [8.07, 10.93, 1.34], [6.61, 9.31, 6.74], [3.05, 1.11, 5.46], [7.42, 3.7, 10.21], [0.98, 3.11, 9.5], [10.71, 7.77, 0.29], [3.75, 10.19, 9.85]], "Zn": [[2.75, 5.33, 7.68], [5.16, 6.02, 2.26], [1.96, 1.84, 1.99], [4.07, 6.54, 9.95], [10.52, 4.54, 6.69], [4.24, 3.34, 3.5], [9.81, 9.52, 5.95], [9.23, 6.95, 6.81], [9.3, 2.03, 4.19], [6.32, 0.82, 4.77], [4.47, 5.96, 4.95], [7.12, 3.09, 2.27], [8.15, 6.04, 1.76], [0.92, 3.79, 4.23], [4.7, 0.69, 2.28], [4.36, 9.08, 4.15], [10.12, 6.79, 3.56], [4.0, 3.69, 0.45], [10.75, 1.3, 6.64], [0.4, 10.94, 0.05]]}}, "density": {"method": "The volume that VASP's r²SCAN+rVV10 gave after the learned potential's quench.", "known_error": "It was 4% from the measured density (root mean square) in 45 oxide glasses and dense films.", "g_per_cm3": 6.51}, "thermal_conductivity": {"method": "Calculated by the harmonic theory of Allen and Feldman, in r²SCAN+rVV10 without spin, by our plane-wave PAW DFT code. That relaxed the cell's atoms again at its volume, to 0.003 eV/Å, and found its force constants by perturbation theory, at 500 eV and Γ. They were interpolated to 4×4×4 wavevectors, with the long-ranged forces of the Born charges. A mode's diffusivity sums its couplings to the others by the heat flux, and we gave that sum's delta function a Gaussian's standard deviation of 0.93 meV, which is four spacings of the lower half of the modes. The modes have Bose–Einstein statistics, and the structure is frozen at every temperature. Anharmonicity, the long free paths of sound waves, any electrons' heat and a film's interfaces are left out.", "known_error": "It usually reads low, and it failed its check on films. For about 55 bulk oxide glasses at room temperature, it gave a median 0.8 of the measured value, and 0.65 to 1.1 for eight in ten. About a quarter of those were measured as diffusivities, which we multiplied by our own heat capacities. For 19 oxide and nitride films the median was 0.8 too, but that range was 0.5 to 1.6, and it predicted the changes between one laboratory's films no better than assuming none. In–Zn and In–Ga–Zn oxides read 0.45 to 0.75, and no oxide of Hf or Zr could be checked. Other temperatures are nearly unchecked, and the cold values can be much lower still, as Si₃N₄'s was at 100 K.", "cautions": ["Some of these results are doubtful; see the notes after them."], "at_300_k_w_per_m_k": 0.701, "along_x_y_and_z_at_300_k_w_per_m_k": [0.7, 0.692, 0.709], "by_temperature_w_per_m_k": {"100 K": 0.414, "150 K": 0.532, "200 K": 0.611, "250 K": 0.664, "300 K": 0.701, "400 K": 0.745, "500 K": 0.77, "600 K": 0.784}, "notes_on_the_results": {"cautions": ["In this cell, some interpolated modes away from Γ are imaginary, and are left out."]}}, "dielectric_response": {"method": "Perturbation theory in r²SCAN+rVV10 by our DFT code, on a shifted 2×2×2 mesh, with the ions' part from the harmonic modes at Γ. One soft mode can dominate that part in a cell.", "known_error": "These weren't themselves checked against measurements. In 356 oxide cells both constants were a median 2% above those of a method in VASP, whose static constant erred by about 25% against measured oxides. That one was 1.6 to 1.8 times too high for five of nine films with much La or Zr, and only 0.4 to 0.6 of the four highest measured constants, those of Nb₂O₅, SrTa₂O₆, LaLuO₃ and a bismuth borate.", "electronic_dielectric_constant": 4.26, "static_dielectric_constant": 16.9, "mean_born_charges_e": {"In": 3.43, "O": -2.06, "W": 5.34, "Zn": 2.2}}, "run_times": ["r²SCAN+rVV10 relaxation, perturbation theory with a field and Allen–Feldman sums in our DFT code (102 atoms): 689 s on 16 vCPUs (AMD EPYC)."]}